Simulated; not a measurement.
{"step": "CH3CH(CH)CH3* → CH3CH(C)CH3* + H*", "face": "γ-TiAl(110)", "about": "Part of a network of reactions for the thermal atomic layer deposition of TiAl on itself. The slab was cut from the crystal at rev-vdW-DF2's lattice (a = 2.808, c = 4.064 Å), and is 8.4 Å thick, with its lowest 57% of atoms held and Al outermost. Its indices are those of the usual four-atom cell, whose a is √2 times that one. In rev-vdW-DF2 it had the lowest surface energy, by only 1 to 3%, of 8 endings of 5 low-index faces that aren't polar, each in its smallest cell, at chemical potentials midway between those of the film's equilibria with its two neighbouring solids. In rev-vdW-DF2's tests of this slab with Cl, CO and an adatom, a finer k-mesh than the energies' moved an energy of adsorption by up to 0.02 eV (1.3%), a wider cell (where the site was the same) by 0.02 eV (1.4%), and more held layers by 0.09 eV (6.0%), where the percentages are of those energies' mean size. The film is taken to be this form of the crystal, though it may grow in another, or be amorphous. The clean slab has no moment in rev-vdW-DF2, but r²SCAN+rVV10 has a magnetic state that is 5 meV an atom lower, which isn't used.", "method": "Plane-wave PAW DFT in our DFT code. rev-vdW-DF2 made the structures and vibrations, from starts that learned potentials proposed, and r²SCAN+rVV10, optB88-vdW and RPBE are single points on those structures. optB88-vdW is close kin to rev-vdW-DF2, so their agreement shows little, and RPBE has no dispersion, so it binds large fragments too weakly. A star marks what is adsorbed. Each fragment is alone in its cell on a clean face, where a film that grows is crowded and rough. Energies are electronic, with no zero-point energy unless they say so. The slab is Al48Ti36, with its lowest 48 atoms held, in a cell of 1.37 nm² by 25 Å, with a dipole correction. Its k-mesh is 2×2 shifted for structures and 3×3 for energies, which are extrapolated from a Gaussian smearing of 0.2 eV. Each energy had a search for lower electronic states. rev-vdW-DF2's also tested for a magnet, and the other methods have spin only where it found one. Wavenumbers are with the slab held still, so by the reduced mass the stretch of a bond to one of its atoms is too low, by up to about half where that atom is much the lighter. Reactants and products are each at their lowest found, and apart, from runs that aren't among those timed here. Atoms count as bonded within 1.22 times the sum of their covalent radii plus 0.1 Å, and hollows of different stacking aren't told apart.", "search": "The learned potential PET-MAD began 18 scans and 40 guesses with the bonds half made, and refined the lowest, which it also tried at 24 other places. Another learned potential climbed from 32 copies of the lowest tops. DFT tried 3 of the lowest paths, and a lower one may exist. Moves between sites and conformers are taken to be faster than the step. One calculator jumped between all these structures, which is the likely cause of any warning on its trajectory's energy.", "known_errors": ["Against 15 barriers of small molecules on Ru, Rh, Ir and NiAl, derived from measurements (three are those of functionals that match molecular beams, one of them RPBE), the mean absolute error was 0.41 eV (46% of the mean size) in rev-vdW-DF2, 0.50 (55%) in r²SCAN+rVV10, 0.35 (39%) in optB88-vdW and 0.16 (18%) in RPBE. On average rev-vdW-DF2 put the 7 from the gas 0.56 eV (77%) too low, the 5 splittings on the surface 0.29 eV (31%) too low and the 3 recombinations 0.28 eV (22%) too high. In rev-vdW-DF2, 29 differences between them of over 0.2 eV (0.87 on average) were 58% off, and 86% had the right sign. So rev-vdW-DF2 missed our pass mark (0.2 eV and 25%, with differences under 50% off and 85% right in sign). RPBE met it. Trends between faces are barely tested. No measured case had a halogen, a precursor or a large ligand, or was on Mo or a silicide.", "A random 162 steps were searched again on PET-MAD alone, about three times as hard and from another seed. In rev-vdW-DF2 its top was over 0.1 eV lower (about 14% of a typical barrier) in 24, and that much higher in 11. Only 10 of the lower ones were converged saddles that lead to the products, and those were at most 0.5 eV lower.", "As a test of the program alone, VASP made r²SCAN+rVV10 single points on the same structures for 1099 steps of smaller fragments without spin. Its barriers differed from our DFT code's by a mean 0.004 eV (0.6% of their mean size), and by at most 0.03."], "outcome": "The top is a saddle that was converged on DFT's forces, with a negative curvature along its mode. DFT relaxations from its two sides gave the structures before and after it. Those could stop at 0.05 eV/Å, so either may be a shelf and no true minimum.", "top_above_the_reactants_eV": {"rev-vdW-DF2": 0.39, "r²SCAN+rVV10": 0.41, "optB88-vdW": 0.41, "RPBE": 0.47, "range": "0.08 eV, 19% of their mean size (0.02 eV without RPBE)"}, "reaction_energy_eV": {"rev-vdW-DF2": -0.43, "r²SCAN+rVV10": -0.46, "optB88-vdW": -0.44, "RPBE": -0.31, "range": "0.15 eV, 37% of their mean size (0.03 eV without RPBE)", "signs": "agree"}, "rates": {"about": "By transition-state theory, at kT/h over the highest in free energy of the top and the two sides, with no tunnelling, diffusion or count of equivalent paths. Where two fragments meet, a constant is per site, and is to be multiplied by both coverages. The adsorbate's atoms vibrate harmonically on a rigid slab, with imaginary modes and those under 50 cm⁻¹ raised to that, which understates the entropy of what is loosely bound.", "°C": [200, 300, 400], "forward": {"rev-vdW-DF2_zero_point_change_to_the_top_eV": -0.14, "rev-vdW-DF2_prefactor_over_the_top_at_300_°C_per_s": "9.7e+12", "log10_rate_constant_per_s": {"rev-vdW-DF2": [10.3, 10.8, 11.2], "r²SCAN+rVV10": [10.1, 10.6, 11.0], "optB88-vdW": [10.1, 10.6, 11.1], "RPBE": [9.4, 10.1, 10.6], "range": [0.9, 0.7, 0.6], "range_without_RPBE": [0.2, 0.2, 0.2]}}, "backward": {"rev-vdW-DF2_zero_point_change_to_the_top_eV": -0.03, "rev-vdW-DF2_prefactor_over_the_top_at_300_°C_per_s": "8.4e+12", "log10_rate_constant_per_s": {"rev-vdW-DF2": [4.6, 6.1, 7.1], "r²SCAN+rVV10": [4.0, 5.6, 6.7], "optB88-vdW": [4.2, 5.7, 6.8], "RPBE": [4.9, 6.4, 7.4], "range": [0.9, 0.8, 0.7], "range_without_RPBE": [0.6, 0.5, 0.4]}}}, "in_rev-vdW-DF2": {"apart": {"CH3CH(CH)CH3*": "C to 2 Al and 2 Ti; H to 1 Ti", "CH3CH(C)CH3*": "C to 2 Al and 2 Ti", "H*": "H to 1 Al and 2 Ti"}, "along_the_path": {"before": {"eV_against_the_top_on_the_structures_mesh": -0.37, "parting_C1–H2_Å": 1.17, "bonded": "C to 2 Al and 2 Ti; H to 1 Ti"}, "top": {"eV_against_the_top_on_the_structures_mesh": 0.0, "parting_C1–H2_Å": 1.64, "bonded": "C to 2 Al and 2 Ti; H to 1 Ti"}, "after": {"eV_against_the_top_on_the_structures_mesh": -0.85, "parting_C1–H2_Å": 2.87, "bonded": "C to 2 Al and 2 Ti; H to 1 Al and 2 Ti"}}, "at_the_top": {"bonds_to_the_slab_Å": {"C1–Al(s)": [2.13, 2.19], "C1–Ti(s)": [2.14, 2.27], "H2–Ti(s)": [1.8]}, "own_bonds_Å": {"C1–C3": 1.56, "C3–C5": 1.53, "C3–C9": 1.53}, "bader_charge_e": -2.02, "bader_charges_e": {"C1": -1.53, "C3": 0.05, "C5": 0.01, "C9": 0.02}, "work_function_eV": {"clean": 4.29, "with_it": 3.95}, "d_band_centre_of_the_bonded_atoms_when_clean_eV": 1.13, "largest_move_of_a_slab_atom_Å": 0.14, "wavenumbers_cm-1": "911i 76 94 97 210 231 246 271 382 411 475 556 561 809 888 915 931 1057 1084 1140 1234 1294 1340 1360 1416 1420 1434 1441 1572 2642 2910 2914 2976 2979 2999 3001", "structure_Å": "C1 0.00 0.00 0.50; H2 0.54 -1.54 0.45; C3 0.24 0.00 2.04; H4 1.34 -0.18 2.22; C5 -0.48 -1.13 2.79; H6 -0.24 -2.12 2.38; H7 -1.57 -1.00 2.74; H8 -0.19 -1.12 3.86; C9 -0.07 1.34 2.70; H10 0.45 2.18 2.21; H11 0.22 1.32 3.77; H12 -1.15 1.55 2.65; Ti(s) 0.01 -1.44 -1.26; Ti(s) 0.03 1.30 -1.21; Al(s) 2.14 0.03 0.04; Al(s) -2.08 -0.03 0.05"}}, "run_times": ["a search for a fragment's poses with the learned potential PET-MAD (96 atoms): 506 s on 16 vCPUs (AMD EPYC).", "a search for a step's saddles with the learned potential PET-MAD (96 atoms): 576 s on 16 vCPUs (AMD EPYC).", "rev-vdW-DF2 search for a saddle and its ends in our DFT code, with the learned potential PET-MAD choosing the steps (96 atoms): 749 s on 16 vCPUs (AMD EPYC).", "rev-vdW-DF2 relaxation of a slab in our DFT code (84 atoms): 24 s on 16 vCPUs (AMD EPYC).", "rev-vdW-DF2 single point on a slab in our DFT code, with a search for lower electronic states, 3 runs (84 to 96 atoms): 22 to 291 s each on 16 vCPUs (AMD EPYC).", "r²SCAN+rVV10 single point on a slab in our DFT code, with a search for lower electronic states, 2 runs (84 to 96 atoms): 85 to 177 s each on 16 vCPUs (AMD EPYC).", "optB88-vdW single point on a slab in our DFT code, with a search for lower electronic states, 2 runs (84 to 96 atoms): 35 to 134 s each on 16 vCPUs (AMD EPYC, Intel Xeon).", "RPBE single point on a slab in our DFT code, with a search for lower electronic states, 2 runs (84 to 96 atoms): 26 to 43 s each on 16 vCPUs (AMD EPYC).", "searches for saddles and their ends with a learned potential, and not DFT (96 atoms): 8 s on one shared H100.", "rev-vdW-DF2 force constants of an adsorbate by finite differences in our DFT code, 2 runs (96 atoms): 955 to 1,479 s each on 16 vCPUs (Intel Xeon)."]}